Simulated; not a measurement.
{"formula": "Ca2Pt2Ga", "space_group": "C2/c", "property": "phonon-limited electrical resistivity", "method": {"name": "Harmonic phonons and their coupling to the electrons by linear response in PBEsol, with spin–orbit coupling, and then the Boltzmann equation, whose result our own script scales to the converged plasma energy", "program": "dft", "known_error": "In our tests on 16 heavy metals it gave 0.6 to 1.3 times the measured resistivities, and typically 0.85 times."}, "notes": ["The mesh of phonons stands for a supercell 11 Å wide. The electrons' smearing of 0.4 eV, with which the phonons were calculated, can hide a weak charge-density wave. For the sums over the Fermi surface, the phonons and their coupling were interpolated onto a much denser mesh.", "The resistivity that is given without an axis is the inverse of the conductivity's mean over directions, the mean free path is a mean too, and the plasma energy a root mean square.", "The wire is a square one along the best of three directions at right angles, whose walls scatter every electron diffusely. Wires in other directions may differ: in our two tests on cubic metals, they gave up to 7% more in NiAl, and about twice as much in ReO₃.", "In our tests on 19 superconductors, which were without spin–orbit coupling, λ in PBEsol missed the value inferred from experiment by a factor of 1.4 on average.", "It's in PBEsol since we don't run r²SCAN's linear response with spin–orbit coupling."], "caution": "Some of these results are doubtful; see the notes after them.", "structure": {"cell": {"a": 9.816, "b": 5.656, "c": 7.786, "beta": 102.49}, "sites": [["Ca", "8f", 0.1499, 0.1365, 0.1496], ["Pt", "8f", 0.1303, 0.3658, 0.5031], ["Ga", "4e", 0, 0.6264, 0.25]], "relaxed_in": "r²SCAN", "starting_structure": "a calculated one from the Materials Project"}, "values": {"resistivity_300K_microohm_cm": 51, "principal_resistivity_300K_microohm_cm": [30, 75, 87], "directions_of_principal_resistivity": ["at 1° to c", "along b", "at 12° to a"], "resistivity_rise_300K_percent_per_K": 0.35, "resistivity_77K_microohm_cm": 9.4, "resistivity_of_8nm_wire_along_best_of_three_axes_300K_microohm_cm": 72, "current_weighted_mean_free_path_300K_nm": 11, "drude_lifetime_300K_fs": 21, "electronic_thermal_conductivity_by_wiedemann_franz_300K_W_per_m_K": 14, "plasma_energy_eV": 2.1, "principal_plasma_energy_eV": [1.7, 1.8, 2.7], "directions_of_principal_plasma_energy": ["at 16° to a", "along b", "at 4° to c"], "root_mean_square_fermi_speed_1e6_m_per_s": 0.32, "states_of_both_spins_at_fermi_level_per_eV_per_atom": 0.34, "electron_phonon_coupling_lambda": 0.25, "transport_electron_phonon_coupling": 0.23, "phonon_energy_below_which_half_of_the_transport_coupling_lies_meV": 12, "phonon_energy_below_which_half_of_the_resistivity_at_77K_lies_meV": 11}, "ground_state": {"method": "r²SCAN", "program": "dft", "energy_above_hull_meV_per_atom": 0, "magnetic_order": "none"}, "notes_on_the_results": {"notes": ["The values aren't for the structure given, but for the one to which it relaxes again in PBEsol without spin–orbit coupling, where its volume is 2.0% smaller.", "In μΩ cm, the resistivity is 1207 times the transport coupling, λ_tr, over the square of the plasma energy in eV, times 0.97 for how fully 300 K excites the phonons, and times 0.85 for the rest: the current favours the states that scatter least, and the bands change within kT of the Fermi level. The rise with temperature and the value at 77 K are by Ziman's formula, which at 77 K lay 10 to 80% above the full Boltzmann equation in our tests.", "The mean free path isn't scaled to the converged plasma energy, and its convergence with the mesh for the Fermi surface wasn't checked. With an eighth of the points on the mesh for the Fermi surface, the resistivity comes out within 1%, and the wire's differs by under 1%. The full mesh's density of states is within 3% of the converged one. The phonons' own mesh wasn't refined. The phonons were calculated directly at none of the wavevectors that would double the primitive cell, so an instability there could be missed."]}, "run_times": {"this_property": ["PBEsol single point, 2 runs (10 atoms): 9 s (48 k-points) and 38 s (450 k-points) on 4 vCPUs (Intel Xeon).", "PBEsol relaxation (10 atoms, 200 k-points, 5 steps): 11 s on 16 vCPUs (Intel Xeon).", "PBEsol+SOC DFPT electron–phonon coupling with its ground state, Boltzmann resistivity and Eliashberg equations (10 atoms, 243 k-points, 9-point q-mesh, 4,608-point fine k- and q-mesh): 4.5 h on 60 vCPUs (Intel Xeon).", "Together these used 269 vCPU-hours."]}}